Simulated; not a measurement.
{"material": "an amorphous solid of 80.0% TeO₂, 20.0% Li₂O by moles", "nominal_atomic_percent": {"Li": 13.33, "O": 60.0, "Te": 26.67}, "how_its_cells_were_made": "The learned potential PET-MAD-S 1.6 cooled 6 melts of about 100 atoms (starting temperature 3200 to 3800 K) at 88 to 100 K/ps, with its pressure corrected to DFT's, to 45% of their starting temperature, and then to 300 K in a few ps. VASP, in r²SCAN+rVV10 without spin, then relaxed each glass's atoms and volume at 0 K. Springs kept the hot anions from pairing. So fast a quench leaves more disorder than a real glass has, and the composition may really crystallise or unmix.", "cell": "Number 3 of 6. One cell's values scatter about the glass's.", "atoms_in_the_cell": {"Li": 12, "O": 58, "Te": 26}, "structure": {"method": "A learned potential's quench, last relaxed in r²SCAN+rVV10 by our DFT code.", "cubic_cell_side_angstrom": 11.241, "positions_angstrom": {"Li": [[1.9, 5.67, 0.16], [7.8, 1.81, 7.45], [4.46, 7.36, 1.05], [2.9, 9.12, 2.86], [10.85, 4.64, 6.2], [5.33, 0.34, 1.18], [7.58, 10.59, 0.98], [7.11, 1.53, 3.7], [0.58, 7.86, 1.72], [8.32, 0.38, 9.55], [7.17, 5.81, 11.03], [1.02, 7.68, 4.71]], "O": [[9.61, 3.31, 5.22], [2.13, 1.57, 10.3], [2.44, 8.27, 7.44], [5.93, 8.53, 2.63], [9.03, 5.4, 10.61], [10.89, 4.98, 8.37], [0.56, 6.47, 6.08], [4.94, 10.05, 8.65], [7.18, 2.04, 9.36], [10.96, 1.86, 0.66], [10.2, 10.92, 2.61], [4.66, 5.93, 2.77], [8.52, 0.77, 4.87], [11.02, 0.95, 6.03], [8.77, 6.83, 8.26], [0.48, 3.56, 2.81], [0.48, 6.02, 1.5], [9.13, 8.27, 5.82], [9.57, 9.89, 9.33], [11.23, 7.99, 8.41], [1.12, 3.96, 10.85], [3.75, 1.18, 1.81], [2.86, 7.65, 4.06], [6.24, 5.96, 9.47], [0.25, 8.78, 11.17], [8.63, 0.74, 0.33], [1.35, 0.07, 1.28], [4.01, 5.53, 0.32], [7.27, 6.43, 4.46], [4.18, 10.35, 3.53], [6.48, 7.51, 0.4], [4.93, 3.59, 10.2], [6.2, 1.99, 0.62], [3.6, 5.24, 5.32], [1.02, 9.55, 5.35], [2.66, 3.78, 8.46], [10.85, 8.14, 3.36], [4.89, 1.77, 7.86], [9.68, 1.19, 8.39], [7.43, 11.04, 7.7], [1.97, 7.02, 10.09], [6.78, 2.96, 6.11], [4.33, 8.16, 10.45], [6.65, 0.02, 2.48], [5.29, 4.59, 7.57], [8.88, 5.42, 6.05], [3.11, 3.17, 3.54], [5.17, 1.5, 4.35], [0.79, 10.71, 8.0], [6.15, 8.76, 6.44], [8.17, 9.11, 3.43], [2.57, 8.32, 1.22], [8.3, 2.54, 2.53], [6.69, 4.73, 1.26], [8.63, 8.99, 0.81], [1.17, 3.56, 5.6], [9.62, 5.37, 3.3], [6.08, 10.36, 11.1]], "Te": [[7.77, 7.09, 6.32], [6.03, 8.85, 10.03], [3.5, 1.09, 3.67], [7.69, 7.77, 1.89], [6.12, 10.09, 3.77], [4.89, 4.39, 1.54], [10.08, 8.21, 9.98], [5.42, 1.76, 9.83], [4.4, 6.75, 4.52], [10.57, 11.18, 0.79], [10.57, 4.62, 1.73], [2.34, 8.74, 10.66], [8.22, 4.59, 4.42], [1.87, 4.46, 4.2], [4.55, 5.29, 9.25], [4.97, 3.09, 6.44], [8.02, 2.55, 0.68], [1.18, 3.03, 9.21], [5.79, 10.51, 7.02], [10.12, 1.62, 4.47], [10.13, 10.97, 7.39], [9.0, 5.03, 8.8], [1.21, 6.61, 7.8], [1.73, 1.93, 0.91], [2.08, 10.0, 6.76], [9.89, 9.42, 4.23]]}}, "density": {"method": "The volume that VASP's r²SCAN+rVV10 gave after the learned potential's quench.", "known_error": "It was 4% from the measured density (root mean square) in 45 oxide glasses and dense films.", "g_per_cm3": 5.06}, "thermal_conductivity": {"method": "Calculated by the harmonic theory of Allen and Feldman, in r²SCAN+rVV10 without spin, by our plane-wave PAW DFT code. That relaxed the cell's atoms again at its volume, to 0.003 eV/Å, and found its force constants by perturbation theory, at 500 eV and Γ. They were interpolated to 4×4×4 wavevectors, with the long-ranged forces of the Born charges. A mode's diffusivity sums its couplings to the others by the heat flux, and we gave that sum's delta function a Gaussian's standard deviation of 1 meV, which is four spacings of the lower half of the modes. The modes have Bose–Einstein statistics, and the structure is frozen at every temperature. Anharmonicity, the long free paths of sound waves, any electrons' heat and a film's interfaces are left out.", "known_error": "It usually reads low, and it failed its check on films. For about 55 bulk oxide glasses at room temperature, it gave a median 0.8 of the measured value, and 0.65 to 1.1 for eight in ten. About a quarter of those were measured as diffusivities, which we multiplied by our own heat capacities. For 19 oxide and nitride films the median was 0.8 too, but that range was 0.5 to 1.6, and it predicted the changes between one laboratory's films no better than assuming none. In–Zn and In–Ga–Zn oxides read 0.45 to 0.75, and no oxide of Hf or Zr could be checked. Other temperatures are nearly unchecked, and the cold values can be much lower still, as Si₃N₄'s was at 100 K.", "at_300_k_w_per_m_k": 0.472, "along_x_y_and_z_at_300_k_w_per_m_k": [0.465, 0.472, 0.48], "by_temperature_w_per_m_k": {"100 K": 0.265, "150 K": 0.345, "200 K": 0.402, "250 K": 0.443, "300 K": 0.472, "400 K": 0.51, "500 K": 0.531, "600 K": 0.543}}, "dielectric_response": {"method": "Perturbation theory in r²SCAN+rVV10 by our DFT code, on a shifted 2×2×2 mesh, with the ions' part from the harmonic modes at Γ. One soft mode can dominate that part in a cell.", "known_error": "These weren't themselves checked against measurements. In 356 oxide cells both constants were a median 2% above those of a method in VASP, whose static constant erred by about 25% against measured oxides. That one was 1.6 to 1.8 times too high for five of nine films with much La or Zr, and only 0.4 to 0.6 of the four highest measured constants, those of Nb₂O₅, SrTa₂O₆, LaLuO₃ and a bismuth borate.", "electronic_dielectric_constant": 4.15, "static_dielectric_constant": 16.6, "mean_born_charges_e": {"Li": 1.15, "O": -2.01, "Te": 3.96}}, "run_times": ["r²SCAN+rVV10 relaxation, perturbation theory with a field and Allen–Feldman sums in our DFT code (96 atoms): 666 s on 16 vCPUs (AMD EPYC)."]}